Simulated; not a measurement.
{"material": "amorphous Zr₇₁Ta₁₉Cu₁₀", "nominal_atomic_percent": {"Cu": 10.0, "Ta": 19.0, "Zr": 71.0}, "how_its_cells_were_made": "The learned potential PET-MAD-S 1.6 cooled 6 melts of about 100 atoms (starting temperature 2100 to 2400 K) at 16 to 50 K/ps, with its pressure corrected to DFT's, to 45% of their starting temperature, and then to 300 K in a few ps. VASP, in r²SCAN at one k-point, without spin, then relaxed each glass's atoms and volume at 0 K. So fast a quench leaves more disorder than a real glass has, and the composition may really crystallise or unmix.", "cell": "Number 2 of 6. One cell's values scatter about the glass's.", "atoms_in_the_cell": {"Cu": 10, "Ta": 20, "Zr": 73}, "structure": {"method": "A learned potential's quench, relaxed in r²SCAN by VASP.", "cubic_cell_side_angstrom": 12.975, "positions_angstrom": {"Cu": [[7.94, 1.32, 10.15], [8.15, 3.61, 0.16], [6.41, 2.96, 11.26], [0.05, 2.17, 0.83], [5.88, 4.85, 9.51], [11.32, 9.74, 1.63], [3.65, 4.19, 12.41], [0.02, 4.61, 1.41], [0.7, 6.41, 10.22], [7.94, 8.64, 5.56]], "Ta": [[3.7, 6.92, 4.63], [7.13, 8.56, 11.23], [9.81, 4.83, 7.45], [3.7, 11.79, 3.47], [5.48, 8.27, 6.43], [6.36, 6.57, 4.41], [11.54, 11.85, 3.23], [1.85, 5.63, 2.98], [8.92, 12.44, 8.56], [12.84, 7.35, 2.08], [2.72, 1.51, 4.54], [0.56, 11.51, 10.79], [4.53, 10.29, 7.93], [4.13, 0.8, 1.85], [7.2, 4.1, 5.38], [3.74, 12.57, 6.37], [1.55, 3.93, 8.73], [8.94, 12.59, 3.88], [7.08, 7.73, 0.97], [1.39, 0.25, 2.36]], "Zr": [[0.17, 9.22, 12.73], [5.37, 9.12, 3.14], [0.14, 1.6, 10.26], [1.01, 7.75, 4.79], [10.21, 2.04, 8.51], [1.94, 4.57, 5.79], [10.86, 3.01, 12.31], [5.22, 7.62, 9.31], [3.22, 5.78, 10.08], [2.54, 7.64, 7.64], [4.28, 2.48, 6.95], [8.14, 1.1, 12.75], [1.0, 3.93, 11.8], [4.71, 5.35, 7.06], [1.77, 10.77, 8.02], [8.39, 9.75, 3.13], [12.61, 6.32, 7.5], [9.51, 11.62, 0.94], [9.68, 8.95, 12.4], [10.43, 4.35, 2.03], [11.8, 6.35, 12.39], [0.87, 10.33, 2.82], [6.66, 12.39, 2.24], [12.55, 9.76, 6.61], [4.59, 4.07, 4.01], [12.1, 5.46, 4.45], [6.32, 11.12, 5.49], [0.06, 2.57, 3.9], [2.64, 8.5, 2.0], [4.02, 2.84, 10.01], [7.41, 9.78, 8.32], [5.91, 0.0, 8.49], [1.43, 1.33, 7.26], [3.19, 9.82, 5.3], [6.12, 10.44, 0.38], [0.97, 12.13, 5.19], [5.61, 1.2, 4.52], [8.02, 0.75, 6.29], [1.96, 6.42, 12.94], [2.83, 11.32, 0.26], [4.41, 8.19, 12.42], [7.5, 6.34, 7.54], [8.62, 4.14, 10.27], [6.01, 5.66, 12.03], [2.96, 0.0, 9.64], [4.55, 6.04, 1.77], [10.62, 12.96, 11.07], [2.46, 3.19, 1.87], [12.34, 3.41, 6.9], [7.83, 11.53, 11.07], [11.66, 4.53, 9.83], [10.14, 8.08, 7.15], [7.38, 5.11, 2.3], [11.25, 0.52, 5.64], [12.63, 8.71, 9.55], [2.39, 9.04, 10.49], [8.96, 6.06, 12.54], [5.5, 3.01, 0.96], [10.77, 1.3, 2.09], [2.41, 1.26, 12.47], [9.92, 2.99, 4.92], [10.17, 10.21, 9.57], [9.96, 7.33, 1.97], [9.73, 7.14, 9.78], [11.18, 8.9, 4.24], [12.0, 12.31, 8.31], [9.66, 10.91, 6.13], [7.14, 3.03, 8.05], [12.61, 12.41, 0.34], [4.79, 10.72, 10.7], [9.23, 6.16, 4.74], [7.9, 2.17, 2.78], [5.27, 0.45, 11.86]]}}, "density": {"method": "The volume that VASP's r²SCAN gave after the learned potential's quench.", "known_error": "Against 31 measured amorphous metals it was 3% high on average, and its root-mean-square error in a change was 9%.", "g_per_cm3": 8.3}, "resistivity": {"method": "Calculated by the Kubo–Greenwood formula, in r²SCAN without spin, by our plane-wave PAW DFT code, at 500 eV on a shifted 3×3×3 mesh. The formula's delta function is broadened to a half-width of 0.1 eV at 1/e of its height. The conductivity is averaged over the axes. The structure is VASP's relaxed one, with no thermal motion, so the temperature enters only by the Fermi function. Spin–orbit coupling, localisation beyond the cell, and a real sample's impurities, voids and surfaces are left out.", "known_error": "It narrowly missed our bar on 93 measured amorphous metals with under 40% of Mn, Fe and Co. It was about 10% low on average, and the root-mean-square error of the logarithm was 26% (32% among films), against 53% for one constant. By a split made afterwards, the 71 that are based on transition metals give 21% against 28%, with 83% of clearly different pairs in the right order, where our bar is 85%. All ten that measure over 300 µΩ cm came out at 0.4 to 0.7 of that. Only one of the 93 held nitrogen, and none was a boride or phosphide of an early transition metal.", "cautions": ["Some of these results are doubtful; see the notes after them."], "at_300_k_microohm_cm": 142.0, "at_other_broadenings_microohm_cm": {"0.05 eV": 149.0, "0.2 eV": 138.0, "0.4 eV": 136.0}, "notes_on_the_results": {"cautions": ["In this cell, the program found no broadening at which the conductivity is level at 300 K.", "Among the checked alloys that were calculated at 100 to 200 µΩ cm, one constant did as well as this method (22%), so a small difference from another such alloy may not be real."]}}, "density_of_states": {"method": "Our sums over the same levels, in r²SCAN without spin, by our plane-wave PAW DFT code, each broadened by exp(−x²/s²) with s = 0.15 eV, and counting both spins.", "known_error": "It wasn't checked against measurements. A measured Sommerfeld coefficient is larger than the bare one, by the electrons' coupling to vibrations and spins.", "at_the_fermi_level_per_ev_and_atom": 1.1}, "run_times": ["r²SCAN ground state and Kubo–Greenwood sums in our DFT code (103 atoms): 522 s on 16 vCPUs (AMD EPYC)."]}